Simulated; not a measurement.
{"formula": "SrPt4As6", "space_group": "C2/c", "property": "Seebeck coefficient against doping and temperature", "of": {"carriers": "holes"}, "method": {"name": "Boltzmann equation at a constant relaxation time, on r²SCAN's bands with spin–orbit coupling", "program": "The DFT code and BoltzTraP2 26.3.1", "known_error": "In our tests on 18 doped crystals with gaps under 1 eV in r²SCAN, it missed 76 measured coefficients by 24 μV/K in the median, and nine in ten by under 100. Our checks add no k-points between the lines that a note describes, so a value can occasionally be off by several times what they show, above all where many bands cross near an edge, as in a supercell."}, "notes": ["The undoped values hang on the gap, and the coefficient above all on the assumption that electrons and holes have the same relaxation time. At 300 K they hold only for a perfect crystal, since a real one's defects can outnumber so few carriers.", "Each mass is that of one parabolic band with as many holes and the same conductivity or Seebeck coefficient. Those are of the holes alone, and count the undoped crystal's own among them.", "The values without an axis are for grains of all orientations side by side. In so low a symmetry the axes are the conductivity's principal ones, which are found anew at each doping and temperature.", "While one sign of carrier conducts, the coefficient depends on how the relaxation time changes with energy, and not on its length. The second set of values has scattering in proportion to the density of states, which in doped crystals missed measurements by more, nearly always falling short, and sometimes had the wrong sign.", "The highest power factor is sought among the dopings of 10¹⁷ to 10²¹ per cm³ that give the coefficient the carriers' own sign, and leave the Fermi level within 0.5 eV of the gap.", "Doping only moves the Fermi level in the static crystal's bands, which is crude at 10²¹ per cm³. Phonon drag and polarons are left out, and whether the crystal can be so doped or so heated isn't calculated."], "caution": "Some of these results are doubtful; see the notes after them.", "structure": {"cell": {"a": 8.641, "b": 8.371, "c": 12.042, "beta": 90.9}, "sites": [["Sr", "4e", 0, 0.0941, 0.25], ["Pt", "4a", 0, 0, 0], ["Pt", "4b", 0, 0.5, 0], ["Pt", "8f", 0.2158, 0.2099, 0.7503], ["As", "8f", 0.1157, 0.4809, 0.6918], ["As", "8f", 0.1313, 0.2462, 0.9454], ["As", "8f", 0.2484, 0.3709, 0.4436]], "relaxed_in": "r²SCAN", "starting_structure": "a calculated one from the Materials Project"}, "values": {"net_doping_per_cm3": [1e+18, 1e+19, 1e+20, 1e+21], "seebeck_coefficient_microvolt_per_K": {"300 K": [510, 320, 159, 40], "600 K": [20, 347, 240, 79], "900 K": [-51, 39, 259, 112]}, "seebeck_coefficient_with_scattering_by_density_of_states_microvolt_per_K": {"300 K": [418, 230, 79, 5], "600 K": [-210, 148, 153, 24], "900 K": [-192, -162, 120, 49]}, "seebeck_coefficient_by_axis_microvolt_per_K": {"best conducting": {"300 K": [513, 322, 160, 45], "600 K": [-188, 372, 244, 84], "900 K": [-176, -109, 271, 114]}, "second": {"300 K": [512, 320, 157, 28], "600 K": [104, 381, 232, 64], "900 K": [20, 111, 260, 100]}, "third": {"300 K": [501, 315, 159, 48], "600 K": [198, 250, 248, 93], "900 K": [53, 137, 236, 127]}}, "conductivity_over_relaxation_time_1e18_per_ohm_m_s": {"300 K": [0.058, 0.58, 5.7, 41], "600 K": [0.31, 0.58, 4.9, 35], "900 K": [1.7, 1.6, 4.1, 30]}, "conductivity_over_relaxation_time_by_axis_1e18_per_ohm_m_s": {"best conducting": {"300 K": [0.07, 0.7, 6.9, 51], "600 K": [0.36, 0.69, 6.0, 45], "900 K": [2.0, 1.8, 5.1, 38]}, "second": {"300 K": [0.069, 0.69, 6.8, 44], "600 K": [0.33, 0.64, 5.6, 36], "900 K": [1.7, 1.7, 4.5, 30]}, "third": {"300 K": [0.036, 0.35, 3.4, 26], "600 K": [0.26, 0.4, 3.0, 23], "900 K": [1.3, 1.4, 2.8, 21]}}, "undoped_seebeck_coefficient_microvolt_per_K": {"300 K": -120, "600 K": -61, "900 K": -60}, "undoped_seebeck_coefficient_with_scattering_by_density_of_states_microvolt_per_K": {"300 K": -356, "600 K": -246, "900 K": -194}, "undoped_seebeck_coefficient_by_axis_microvolt_per_K": {"best conducting": {"300 K": -426, "600 K": -241, "900 K": -182}, "second": {"300 K": 4, "600 K": 21, "900 K": 9}, "third": {"300 K": 248, "600 K": 122, "900 K": 42}}, "undoped_conductivity_over_relaxation_time_1e18_per_ohm_m_s": {"300 K": 0.0046, "600 K": 0.32, "900 K": 1.7}, "undoped_conductivity_over_relaxation_time_by_axis_1e18_per_ohm_m_s": {"best conducting": {"300 K": 0.0059, "600 K": 0.4, "900 K": 2.0}, "second": {"300 K": 0.0046, "600 K": 0.33, "900 K": 1.7}, "third": {"300 K": 0.0034, "600 K": 0.25, "900 K": 1.3}}, "undoped_carriers_of_each_sign_per_cm3": {"300 K": 3.1e+16, "600 K": 2.4e+18, "900 K": 1.5e+19}, "fermi_level_below_the_valence_band_top_eV": {"300 K": [-0.08, -0.02, 0.07, 0.22], "600 K": [-0.18, -0.11, 0.02, 0.2], "900 K": [-0.21, -0.18, -0.05, 0.18]}, "conductivity_mass_in_electron_masses": {"300 K": [0.49, 0.49, 0.49, 0.7], "600 K": [0.56, 0.56, 0.58, 0.81], "900 K": [0.7, 0.7, 0.72, 0.95]}, "seebeck_mass_in_electron_masses": {"300 K": [1.2, 1.2, 1.4, 1.3], "600 K": [1.4, 1.4, 1.5, 1.4], "900 K": [1.5, 1.5, 1.5, 1.4]}, "highest_power_factor_over_relaxation_time_1e10_W_per_m_K2_s": {"300 K": 16, "600 K": 34, "900 K": 45}, "doping_at_that_power_factor_per_cm3": {"300 K": 2e+20, "600 K": 3e+20, "900 K": 4e+20}, "seebeck_coefficient_at_that_power_factor_microvolt_per_K": {"300 K": 116, "600 K": 161, "900 K": 169}, "gap_of_these_bands_eV": 0.32}, "ground_state": {"method": "r²SCAN", "program": "dft", "energy_above_hull_meV_per_atom": 0, "magnetic_order": "none"}, "notes_on_the_results": {"notes": ["The undoped crystal's own electrons and holes change the coefficient by 10 μV/K or more up to 10¹⁹ per cm³ at 600 K and up to 10²⁰ at 900 K, and the second set's often at heavier doping and lower temperature too. Those values, of which some even have their sign reversed, hang on the gap, and on giving electrons and holes the same relaxation time. r²SCAN usually makes a gap too narrow. HSE06 gives these bands a gap of 0.49 eV.", "The bands have a gap of 0.32 eV, against a gap of 0.27 eV without spin–orbit coupling.", "The sums count the calculated bands' states within 1.2 eV of the band edges, with BoltzTraP2's limit on the Fermi function's argument (fd._FD_XMAX) set to 60. For the second set, our script finds the mean squared velocity at each energy in bins of 0.005 meV, on up to eight randomly shifted k-meshes.", "BoltzTraP2 interpolated the bands from 3,658 k-points that symmetry leaves distinct, and misses further points near the edges by about 1 meV. The crystal's lattice planes lie up to 12.0 Å apart, so each k-point near a band edge was put on a line of 16 across the zone, at right angles to those planes. As a check, the sums were repeated with lines of half as many, and with a Fourier series that is smoother from one line to the next, each time with other random shifts. That changes the given tables of Seebeck coefficients and conductivities by 1% or less, with a coefficient's size taken as at least 86 μV/K and at most 500.", "The remaining notes are on the crystal's structure and ground state.", "The ground state's band edges weren't searched for again with spin–orbit coupling, so its gap with that may be too wide.", "In r²SCAN, a gap as narrow as this crystal's is often half the real one, or less."]}, "run_times": {"this_property": ["r²SCAN+SOC single point with band energies, 6 runs (22 atoms, 48 k-points): from 83 s (bands at 30 k-points) to 2.9 min (bands at 98 k-points) on 16 vCPUs, summing to 13 min.", "r²SCAN+SOC single point with band energies, 27 runs (22 atoms, 48 k-points): from 2.2 min to 15 min (both of those: bands at 119 k-points) on 16 vCPUs (Intel Xeon), summing to 2.2 h.", "BoltzTraP2, band interpolation and Boltzmann transport, 3 runs (22 atoms, 13 bands): from 43 s (1,834 irreducible k-points) to 2.1 min (3,658 irreducible k-points) on 4 vCPUs (AMD EPYC), summing to 4.5 min.", "Together these used 39 vCPU-hours."]}}